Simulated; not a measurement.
{"formula": "CmH2I", "space_group": "R-3m", "property": "relaxed structure and formation energy", "method": {"name": "r²SCAN+rVV10", "program": "dft", "known_error": "On compounds of Pa to Cm in our tests, with or without rVV10, it missed over 50 measured formation enthalpies by 0.07 to 0.08 eV per atom and 147 volumes by 2.2% on average."}, "notes": ["DFT took every step of the relaxation. No distortion of lower symmetry was looked for, except any that an order of spins or orbitals brings, so the crystal may be unstable against one.", "The values with spin–orbit coupling rest on a further run, with no atom moved and the spins started along c. All the others leave it out. With Pa to Cm we haven't tested the coupling's effect on the formation energy against measurement, and it can differ much between functionals and between programs.", "The hull is built from a list of measured and predicted phases of these elements, in the same method. Most of those were relaxed by a learned potential and then loosely by DFT, which in a few left the potential's cell as it was.", "In our tests the cohesive energies of Th to Cm missed by up to 1 eV per atom.", "The density takes Cm's mass number as 247.", "The formation energy leaves out zero-point energy, which matters with so much hydrogen.", "A label such as H1 counts that element's sites, in the structure's order.", "Our list of phases has no other structure of this formula, so none was compared.", "Nearly all the compounds of Cm from which the hull is built are copies of like elements' compounds, so a missing competing phase is likelier than usual.", "Curium has no stable isotope, so this crystal is radioactive.", "Its gap is called direct or indirect in the zone of the magnetic cell, which is twice as large as the crystal's primitive cell and folds its bands.", "The gap in r²SCAN+rVV10 is typically 20 to 30% too narrow, by our tests.", "r²SCAN+rVV10 can choose the wrong magnetic order, or give one to a crystal that really has none."], "structure": {"cell": {"a": 3.925, "c": 33.4}, "sites": [["Cm", "6c", 0, 0, 0.1183], ["H", "6c", 0, 0, 0.1864], ["H", "6c", 0, 0, 0.4567], ["I", "6c", 0, 0, 0.2808]], "relaxed_in": "r²SCAN+rVV10", "before_relaxation": {"source": "a guess, made by putting other elements into another crystal's structure, with its cell estimated from like compounds, by learned potentials and a fit to DFT's volumes", "space_group": "R-3m", "cell": {"a": 3.982, "c": 33.608}, "sites": [["Cm", "6c", 0, 0, 0.1182], ["H", "6c", 0, 0, 0.1868], ["H", "6c", 0, 0, 0.4565], ["I", "6c", 0, 0, 0.2795]]}}, "values": {"formation_energy_eV_per_atom": -0.982, "energy_above_hull_meV_per_atom": 0, "cohesive_energy_eV_per_atom": 3.55, "band_gap_eV": 1.91, "gap_is_direct": false, "least_direct_gap_eV": 2.1, "density_g_per_cm3": 8.41, "volume_Å3_per_atom": 18.56, "magnetic_order": "antiferromagnetic", "kind_of_order_is_decided_in_this_method": true, "net_moment_μB_per_formula_unit": 0.0, "formation_energy_with_spin_orbit_eV_per_atom": -0.966, "band_gap_with_spin_orbit_eV": 1.82, "dimensions_of_bonding": 2, "is_polar": false, "nearest_neighbours_Å": {"Cm–H": 2.27, "Cm–I": 3.16}, "neighbours": {"Cm": "7 H (3 at 2.27, 1 at 2.28 and 3 at 2.46 Å) and 3 I at 3.16 Å", "H1": "4 Cm (1 at 2.28 and 3 at 2.46 Å)", "H2": "3 Cm at 2.27 Å", "I": "3 Cm at 3.16 Å"}, "shortest_distances_of_other_pairs_Å": {"Cm–Cm": 3.92}, "lowest_mixture_of_other_formulas": [{"formula": "CmH3", "space_group": "P-3c1", "share_of_atoms": 0.5, "formation_energy_eV_per_atom": -0.627, "structure_is_by_analogy": true}, {"formula": "CmHI2", "space_group": "R3m", "share_of_atoms": 0.5, "formation_energy_eV_per_atom": -1.329, "structure_is_by_analogy": true}], "energy_above_that_mixture_meV_per_atom": -5}, "notes_on_the_results": {"notes": ["Through its 7 H and 3 I, Cm shares faces with 6 Cm, and edges with 3 Cm.", "The strongest bonds, judged by their lengths, form layers, and the shortest contact between those is I–I at 4.18 Å.", "The formation energy is relative to antiferromagnetic distorted double hcp Cm, H₂ molecules and solid I₂.", "The relaxed crystal is itself among the listed phases, one built by analogy with a form of NdH₂I."]}, "run_times": {"relaxation_and_ground_state": ["r²SCAN+rVV10 single point, 9 runs (spin-polarised): from 13 s (16 atoms, 49 k-points, light settings) to 88 s (8 atoms, 392 k-points) on 4 vCPUs, summing to 4.9 min.", "r²SCAN+rVV10 single point, 5 runs (spin-polarised, light settings): from 14 s (16 atoms, 64 k-points) to 39 s (32 atoms, 36 k-points) on 16 vCPUs (Intel Xeon), summing to 1.7 min.", "r²SCAN+rVV10 relaxation, 4 runs (spin-polarised): from 48 s (8 atoms, 338 k-points, 4 steps) to 2.0 min (8 atoms, 128 k-points, 10 steps) on 16 vCPUs (Intel Xeon), summing to 5.9 min.", "r²SCAN+rVV10 single point with band energies, 3 runs (16 atoms, spin-polarised): from 37 s (25 k-points, bands at 13 k-points) to 83 s (196 k-points, bands at 99 k-points) on 16 vCPUs (Intel Xeon), summing to 2.9 min.", "r²SCAN+rVV10+SOC single point with band energies (16 atoms, 25 k-points, bands at 13 k-points): 2.0 min on 16 vCPUs (Intel Xeon).", "Together these used 3.7 vCPU-hours."]}}